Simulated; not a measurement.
{"formula": "Ca6AsP2Cl3", "space_group": "C2/m", "property": "spin–orbit splittings at the band edges", "method": {"name": "r²SCAN with spin–orbit coupling", "program": "dft", "known_error": "In our tests on 11 semiconductors with no atom heavier than tellurium, r²SCAN's split-off energies were typically 5% under the measured ones (in Carrier and Wei, arXiv:cond-mat/0403409), while its gaps are usually too narrow, and its spin splittings have had only one test against measurement (Sakano et al., arXiv:1205.3005)."}, "notes": ["The bands, and so the gap, were made self-consistent with spin–orbit coupling, with no atom moved.", "The crystal has an inversion, which with time reversal keeps every level twofold, so no band's spins are split.", "Coordinates of k are in the reciprocal axes of the conventional cell.", "The remaining notes are on the crystal's structure and ground state.", "The gap in r²SCAN+rVV10 is typically 20 to 30% too narrow, by our tests."], "values": {"r²SCAN_gap_without_the_coupling_eV": 1.71, "r²SCAN_gap_with_the_coupling_eV": 1.67, "valence_top_at": "Γ", "conduction_bottom_at": "zone-boundary point k = (0.5, 0.5, −0.5)", "valence_spin_splitting_meV": 0, "valence_spin_splitting_coefficient_α_eV_Å": 0, "conduction_spin_splitting_meV": 0, "conduction_spin_splitting_coefficient_α_eV_Å": 0}, "structure": {"cell": {"a": 7.259, "b": 12.578, "c": 7.102, "beta": 109.9}, "sites": [["Ca", "4i", 0.266, 0, 0.7818], ["Ca", "8j", 0.2417, 0.1693, 0.2177], ["As", "2a", 0, 0, 0], ["P", "4g", 0, 0.3335, 0], ["Cl", "2d", 0, 0.5, 0.5], ["Cl", "4h", 0, 0.1687, 0.5]], "relaxed_in": "r²SCAN+rVV10", "starting_structure": "a calculated one from the Alexandria database"}, "ground_state": {"method": "r²SCAN+rVV10", "program": "dft", "energy_above_hull_meV_per_atom": 23, "magnetic_order": "none"}, "notes_on_the_results": {"notes": ["Without the coupling, neither edge is a threefold level that lies clear of the other bands, so no split-off energy is given."]}, "run_times": {"this_property": ["r²SCAN single point, 2 runs (12 atoms): 6 s (36 k-points) and 14 s (135 k-points) on 4 vCPUs (AMD EPYC).", "r²SCAN single point with band energies (12 atoms, 36 k-points, bands at 79 k-points): 14 s on 16 vCPUs (Intel Xeon).", "r²SCAN single point with band energies, 2 runs (12 atoms, 36 k-points): 7 s (bands at 8 k-points) and 10 s (bands at 33 k-points) on 4 vCPUs (AMD EPYC).", "r²SCAN+SOC single point with band energies (12 atoms, 36 k-points, with a search for the band edges over many further k-points): 17 s on 16 vCPUs (Intel Xeon).", "Together these used 11 vCPU-minutes."]}}